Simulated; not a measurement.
{"formula": "Y6RhPd2", "space_group": "Immm", "property": "plasma frequency and Fermi velocity", "method": {"name": "r²SCAN", "program": "The DFT code and BoltzTraP2 26.3.1", "known_error": "In our tests on 28 metals, its plasma frequencies missed the measured ones by 13% in the median and were mostly too high, most of all in the magnets Fe and FeSn, at 1.7 and 2.6 times the measured."}, "notes": ["BoltzTraP2 interpolated the bands from 4331 irreducible k-points. The sums over the Fermi surface are at 300 K, without spin–orbit coupling. The plasma frequency is Drude's, unscreened. All electrons are taken to have one mean free path λ, which isn't calculated. Correlations that make electrons heavier are left out."], "values": {"plasma_frequency_eV": 1.77, "rms_fermi_velocity_1e5_m_per_s": 2.04, "resistivity_times_mean_free_path_1e-16_ohm_m2": 35.9, "lowest_plasma_frequency_eV": 1.55, "highest_plasma_frequency_eV": 2.01, "resistivity_times_mean_free_path_along_best_axis_1e-16_ohm_m2": 33.4, "resistivity_times_mean_free_path_along_worst_axis_1e-16_ohm_m2": 41.4}, "structure": {"cell": {"a": 9.638, "b": 9.676, "c": 9.695}, "sites": [["Y", "8l", 0, 0.3318, 0.3], ["Y", "8m", 0.1714, 0, 0.259], ["Y", "8n", 0.1834, 0.2619, 0], ["Rh", "2a", 0, 0, 0], ["Rh", "2d", 0.5, 0, 0.5], ["Pd", "4e", 0.3383, 0, 0], ["Pd", "4h", 0, 0.1319, 0.5]], "relaxed_in": "r²SCAN", "starting_structure": "a calculated one from the Alexandria database"}, "ground_state": {"method": "r²SCAN", "program": "dft", "energy_above_hull_meV_per_atom": 63, "magnetic_order": "none"}, "notes_on_the_results": {"notes": ["The plasma frequency is 2.01 eV along b, 1.73 along c and 1.55 along a, with a root mean square of 1.77. On their own k-mesh, these sums have 0.73 states per eV and atom at the Fermi level.", "The resistivity times λ is 33.4 × 10⁻¹⁶ Ω m² along c, 34.0 along b and 41.4 along a, with a harmonic mean of 35.9."]}, "run_times": {"this_property": ["r²SCAN single point with band energies, 17 runs (18 atoms, 96 k-points): from 9 s (bands at 38 k-points) to 91 s (bands at 722 k-points) on 16 vCPUs, summing to 14 min.", "BoltzTraP2, band interpolation and Boltzmann transport, 5 runs (18 atoms): from 2 s (10 bands, 38 irreducible k-points) to 15 s (11 bands, 1,530 irreducible k-points) on 4 vCPUs (Intel Xeon), summing to 27 s.", "BoltzTraP2, band interpolation and Boltzmann transport (18 atoms, 11 bands, 4,331 irreducible k-points): 83 s on 32 vCPUs (Intel Xeon).", "Together these used 4.5 vCPU-hours."]}}